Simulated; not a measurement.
{"property": "core-level binding energies and their shifts (XPS)", "surface": "bare Ru(0001)", "species": "butanal (butanal), adsorbed whole. 1 of its C is bonded to 2 Ru of the surface; its O is bonded to 2 Ru of the surface; 1 of its H is bonded to 1 Ru of the surface.", "structure_from": "r²SCAN+rVV10 in our DFT code relaxed it, after a search with a learned potential. It's the lowest structure found in which the adsorbate stays whole, and its reactions, which may lead lower, weren't searched for. In that functional it lies at -1.67 eV from the clean slab and the free adsorbate.", "series": ["Core levels after adsorption of aldehydes and ketones on bare Ru(0001), changing the groups on the carbonyl", "Core levels after adsorption of butanal on the close-packed faces of bare metals, changing the metal", "Core levels after adsorption of butanal on the metals, nitrides and oxides that meet in selective deposition, changing the surface", "Core levels after adsorption of butanal on Ru(0001), changing how the surface is ended"], "slab": "The slab was cut from the bulk crystal, with 4 atomic layers. The lowest 2 are held at the bulk's places. Here its cell has 64 Ru, 4 C, O and 8 H in all, on 1.01 nm², which makes 0.99 of the added species per nm².", "definition": "A binding energy is the energy that takes one electron out of that atom's core shell, with the other electrons relaxed and the nuclei held, as in the main line of an X-ray photoelectron spectrum (XPS). It counts from the Fermi level. For a shift from a gas, the clean face's work function is added. A shift is this line less the other, so that a positive one is a higher binding energy. Its initial-state part is the change in the depth of the shell's Kohn–Sham level without a hole, and its final-state part is the rest, which is negative where the hole is better screened. Satellites, multiplets and vibrations are left out.", "method": "Plane-wave PAW DFT in VASP 6.6.1, in r²SCAN, RPBE and PBEsol, all on that one structure, with a cutoff of 450 eV, real-space projectors, Gaussian smearing of 0.15 eV, a shifted 3×3 mesh, and the Coulomb kernel cut off across the vacuum. The PAW files are Ru, C, O and H. Each energy is the difference of two self-consistent total energies, with and without the hole (ΔSCF). The hole is spherical and has no spin, and the rest of the core is frozen. The runs have no spin. The electron goes to the Fermi level. Our own classical correction, for a charge and its mirror image with the calculated dipole, takes out the repulsion of the hole's periodic images. Charges are Bader's, from critic2, and count the hole's own. They're only a rough guide to a shift, since a hole makes its atom's basin swell, and the border between two atoms of one element moves easily. So a species' gain of Bader electrons overstates what the hole draws from the slab, most of all where its atom is bonded to the surface. A bond here is a distance within about 0.4 Å of the sum of two covalent radii.", "scale": "The calculation gives only differences, so each functional is made to match one measured line of each element, which no shift depends on: O 1s at 539.9 eV in H2O gas (as given by Ozaki et al., 2016); C 1s at 290.84 eV in CH4 gas (as given by Wang and Chong, 2025); Ru 3d5/2 at 280 eV from the Fermi level in ruthenium (as given by the X-Ray Data Booklet).", "known_errors": "Our lab check was on faces of metals, clean and with atoms or small molecules. r²SCAN missed 19 measured shifts of the substrate's own top atoms by 0.07 eV on average, or 20% of their mean size (RPBE by 0.06 eV and PBEsol by 0.06 eV), and by 0.1 at most, and had the right sign in 15 of the 15 of 0.2 eV or more. It missed 34 binding energies by 0.20 eV on average, or 0.05% (RPBE by 0.26 eV and PBEsol by 0.27 eV), and by 0.7 at most. In a change of those from one species or surface to another it missed by 0.29 eV, or 23% of the changes' mean size. That met our own marks. It had no case like this one, with such a species on this sort of substrate, so these values' errors may be larger. On the molecules by which we chose the PAW files, r²SCAN's shifts differed on average from those of all-electron PySCF, whose whole core relaxes, by 0.03 eV for O (2%; 8 molecules; 0.05 eV in the final-state part alone), 0.05 eV for C (1%; 10 molecules; 0.03 eV in the final-state part alone) and 0.34 eV for Ru (5%; 3 molecules; 0.07 eV in the final-state part alone). In tests on Al, Cu or Ru, a line moved by 0.02 eV on average and 0.07 at most with the holes twice as far apart, at the same coverage (6 holes, in PBEsol); by 0.01 eV on average and 0.02 at most with a finer k-mesh (6 holes, in PBEsol); by 0.04 eV on average and 0.14 at most with a cutoff of 600 eV and exact projectors (6 holes, in r²SCAN). At the top of a tall species the holes' distance moved one by 0.11 eV. No thicker slab of a metal was tested. No shift of a surface species from a free molecule was checked against measurements, and such a one also has the error of the face's vacuum level. The lines are for this coverage, and include the field of the species in the other cells. In three PBEsol tests outside metals, a quarter of the coverage moved a line by 0.14 to 0.37 eV, or 14 to 27% of the species' change to the vacuum level. A line also depends on its structure: bonds 0.02 Å shorter moved one molecule's Hf 4f by 0.22 eV.", "substrate": {"about": "Its own lines are of a hole in a supercell of 96 atoms of the bulk crystal, at the slab's calculated lattice. The scales' crystals have lattices of their own, so even a pure metal's line can differ a little from the one that sets its scale.", "binding_energy_eV": {"Ru 3d5/2": {"r²SCAN": 279.99, "RPBE": 280.0, "PBEsol": 279.99}}, "clean_face's_work_function_eV": {"r²SCAN": 5.05, "RPBE": 4.87, "PBEsol": 5.17}, "work_function_with_the_species_in_r²SCAN_eV": 4.31}, "lines": [{"line": "O 1s", "atom": "O1", "which_is": "O in butanal, bonded to C, and to 2 Ru of the surface", "atoms_like_it_with_itself": 1, "bond_lengths_ang": {"C": [1.35], "surface Ru": [2.12, 2.28]}, "height_over_the_clean_face's_outermost_heavy_atom_ang": 1.8, "binding_energy_eV": {"r²SCAN": 530.87, "RPBE": 530.91, "PBEsol": 531.09}, "shifts": [{"from": "free butanal's O bonded to C", "eV": {"r²SCAN": -2.28, "RPBE": -2.37, "PBEsol": -2.02}, "initial-state_part_in_r²SCAN_eV": 2.07, "final-state_part_in_r²SCAN_eV": -4.35}], "in_r²SCAN": {"bader_charge_without_and_with_the_hole_e": [-1.05, -0.72], "species'_gain_of_bader_electrons_with_the_hole": 0.76, "correction_for_the_hole's_images_already_included_eV": 0.0}}, {"line": "C 1s", "atom": "C2", "which_is": "C in butanal, bonded to H, O and C, and to 2 Ru of the surface", "atoms_like_it_with_itself": 1, "bond_lengths_ang": {"H": [1.21], "O": [1.35], "C": [1.52], "surface Ru": [2.16, 2.26]}, "height_over_the_clean_face's_outermost_heavy_atom_ang": 1.8, "binding_energy_eV": {"r²SCAN": 285.54, "RPBE": 285.55, "PBEsol": 285.69}, "shifts": [{"from": "free butanal's C bonded to H, O and C", "eV": {"r²SCAN": -3.07, "RPBE": -3.03, "PBEsol": -2.73}, "initial-state_part_in_r²SCAN_eV": 1.21, "final-state_part_in_r²SCAN_eV": -4.28}], "in_r²SCAN": {"bader_charge_without_and_with_the_hole_e": [0.39, -0.49], "species'_gain_of_bader_electrons_with_the_hole": 0.89, "correction_for_the_hole's_images_already_included_eV": 0.0}}, {"line": "C 1s", "atom": "C3", "which_is": "C in butanal, bonded to 2 H and 2 C", "atoms_like_it_with_itself": 2, "bond_lengths_ang": {"H": [1.1, 1.1], "C": [1.51, 1.52]}, "height_over_the_clean_face's_outermost_heavy_atom_ang": 3.0, "binding_energy_eV": {"r²SCAN": 284.7, "RPBE": 284.72, "PBEsol": 284.68}, "shifts": [{"from": "free butanal's C bonded to 2 H and 2 C (the one at 291.14 eV in r²SCAN, 1.50 and 1.52 Å from its heavy neighbours)", "eV": {"RPBE": -1.49, "PBEsol": -1.33}, "initial-state_part_in_r²SCAN_eV": 0.94, "final-state_part_in_r²SCAN_eV": -2.34}], "in_r²SCAN": {"bader_charge_without_and_with_the_hole_e": [0.06, -1.08], "species'_gain_of_bader_electrons_with_the_hole": 0.57, "range_of_the_like_atoms'_initial-state_shifts_from_this_one_eV": [0.0, 0.06], "correction_for_the_hole's_images_already_included_eV": -0.08}}, {"line": "C 1s", "atom": "C4", "which_is": "C in butanal, bonded to 3 H and C", "atoms_like_it_with_itself": 1, "bond_lengths_ang": {"H": [1.09, 1.09, 1.09], "C": [1.52]}, "height_over_the_clean_face's_outermost_heavy_atom_ang": 4.1, "doubt": "With a hole in every cell the work function is under 2 eV, so the species probably draws too many electrons. In one such test, putting the holes twice as far apart cut those by 30%, and the line by 0.11 eV. The hole draws much of an electron from the slab, although it lies over 4 Å above the surface. That state may be weak in a spectrum, whose main line would then lie higher.", "binding_energy_eV": {"r²SCAN": 284.93, "RPBE": 284.98, "PBEsol": 284.82}, "shifts": [{"from": "free butanal's C bonded to 3 H and C", "eV": {"r²SCAN": -0.81, "RPBE": -0.9, "PBEsol": -0.82}, "initial-state_part_in_r²SCAN_eV": 0.91, "final-state_part_in_r²SCAN_eV": -1.72}], "in_r²SCAN": {"bader_charge_without_and_with_the_hole_e": [0.02, -1.12], "species'_gain_of_bader_electrons_with_the_hole": 0.42, "correction_for_the_hole's_images_already_included_eV": -0.25}}, {"line": "Ru 3d5/2", "atom": "Ru5", "which_is": "surface Ru bonded to 9 Ru, and to C and O of the species", "atoms_like_it_with_itself": 1, "bond_lengths_ang": {"Ru": "2.62 to 2.78", "species C": [2.16], "species O": [2.28]}, "height_over_the_clean_face's_outermost_heavy_atom_ang": 0.1, "binding_energy_eV": {"r²SCAN": 279.77, "RPBE": 279.79, "PBEsol": 279.8}, "shifts": [{"from": "the substrate's own line", "eV": {"r²SCAN": -0.22, "RPBE": -0.21, "PBEsol": -0.19}, "initial-state_part_in_r²SCAN_eV": -0.17, "final-state_part_in_r²SCAN_eV": -0.05}], "in_r²SCAN": {"bader_charge_without_and_with_the_hole_e": [0.13, -0.16], "correction_for_the_hole's_images_already_included_eV": 0.0}}, {"line": "Ru 3d5/2", "atom": "Ru6", "which_is": "surface Ru bonded to H and 9 Ru, and to C of the species", "atoms_like_it_with_itself": 1, "bond_lengths_ang": {"H": [1.82], "Ru": "2.60 to 2.74", "species C": [2.26]}, "height_over_the_clean_face's_outermost_heavy_atom_ang": 0.0, "binding_energy_eV": {"r²SCAN": 279.78, "RPBE": 279.78, "PBEsol": 279.79}, "shifts": [{"from": "the substrate's own line", "eV": {"r²SCAN": -0.22, "RPBE": -0.21, "PBEsol": -0.2}, "initial-state_part_in_r²SCAN_eV": -0.22, "final-state_part_in_r²SCAN_eV": 0.0}], "in_r²SCAN": {"bader_charge_without_and_with_the_hole_e": [0.03, -0.25], "correction_for_the_hole's_images_already_included_eV": 0.0}}, {"line": "Ru 3d5/2", "atom": "Ru7", "which_is": "surface Ru bonded to 9 Ru, and to O of the species", "atoms_like_it_with_itself": 1, "bond_lengths_ang": {"Ru": "2.58 to 2.74", "species O": [2.12]}, "height_over_the_clean_face's_outermost_heavy_atom_ang": 0.0, "binding_energy_eV": {"r²SCAN": 279.83, "RPBE": 279.83, "PBEsol": 279.85}, "shifts": [{"from": "the substrate's own line", "eV": {"r²SCAN": -0.16, "RPBE": -0.16, "PBEsol": -0.14}, "initial-state_part_in_r²SCAN_eV": -0.1, "final-state_part_in_r²SCAN_eV": -0.06}], "in_r²SCAN": {"bader_charge_without_and_with_the_hole_e": [0.16, -0.13], "correction_for_the_hole's_images_already_included_eV": 0.0}}], "agreement_of_the_functionals": {"shifts_whose_sign_they_agree_on": 7, "shifts_whose_sign_they_disagree_on": 0, "their_mean_span": "0.14 eV, or 12% of the shifts' mean size"}, "clean_face's_top_atoms'_binding_energies_in_r²SCAN_eV": ["Ru bonded to 9 Ru, 0.0 Å deep: 279.65", "Ru bonded to 12 Ru, 2.0 Å deep: 280.16"], "structure": {"about": "In Å, with z along the outward normal. The atoms with lines are numbered, and the rest of the species and the slab's nearest atoms follow.", "cell_ang": [[10.788, 0.0, 0.0], [-5.394, 9.343, 0.0], [0.0, 0.0, 22.0]], "atoms": ["O1 0.00 0.00 0.00", "C2 -0.62 -1.20 0.04", "C3 -0.28 -2.06 1.24", "C4 -0.51 -4.33 2.35", "Ru5 0.66 -1.38 -1.69", "Ru6 -2.01 -1.37 -1.74", "Ru7 -0.63 1.00 -1.76", "C -0.87 -3.45 1.16", "H -0.93 -5.33 2.24", "H -0.90 -3.91 3.28", "H 0.57 -4.43 2.45", "H -0.45 -3.98 0.26", "H -1.96 -3.41 1.03", "H 0.81 -2.10 1.31", "H -0.65 -1.55 2.14", "H -1.83 -1.08 0.05", "Ru -0.65 -3.73 -1.78", "Ru 0.70 1.76 -3.84", "Ru -1.99 1.76 -3.84", "Ru -2.00 -2.92 -3.84", "Ru -3.35 -0.58 -3.84", "Ru -0.64 -0.58 -3.85", "Ru 0.70 -2.90 -3.82", "Ru -2.00 3.32 -1.79", "Ru 0.70 3.34 -1.79", "Ru 2.05 -0.58 -3.86", "Ru -4.71 -1.36 -1.79", "Ru 2.08 1.00 -1.81", "Ru -3.37 -3.71 -1.80", "Ru 2.07 -3.69 -1.79", "Ru -3.37 0.99 -1.80", "Ru 3.40 -1.36 -1.80", "Ru -4.68 3.29 -1.79", "Ru 3.39 3.30 -1.80"]}, "run_times": ["the ground state of a slab in VASP, in PBEsol and then RPBE and then r²SCAN (77 atoms): 1,845 s on 16 vCPUs (AMD EPYC).", "a core hole of a slab in VASP, in PBEsol and then RPBE and then r²SCAN, 7 runs (77 atoms): 1,133 to 1,822 s each on 16 vCPUs (AMD EPYC, Intel Xeon)."]}